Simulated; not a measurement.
{"material": "amorphous SiO₂/largely crystalline HfO₂ with an oxide layer of 50% P and 50% W", "family": "dipole layers between amorphous silica and largely crystalline hafnia", "design": {"dopant": "W", "codopant": "P", "share": 50}, "added_cations_1e14_per_cm2": {"P": 3.63, "W": 3.63}, "method": "Learned potentials made this structure. NEP89 quenched the two films, and PET-MAD relaxed them, and then, with every mass set to 25 u, melted the middle of the stack at 5000 K, held it at 3200 K for 4.5 ps, cooled it to 1400 K in 9 ps and then to 100 K, and relaxed it. r²SCAN at 500 eV (PAW, Γ point, dipole correction) then relaxed it for up to 12 steps, towards 0.12 eV/Å. Atoms tagged 0 stayed where the potentials put them, and those tagged 2 moved as one body. The undoped stacks' and crystalline oxides' values were calculated beforehand in the DFT code, with the same PAW files. A threshold shift is the vacuum step of a blank, which is the same stack with a layer of HfO₂, less this stack's. In trials with P alone, no chain of bonds joined the silica to the hafnia in 3 of 16 cells. The shift of such a cell is that of two separate faces with the oxide between them, and not of a bonded gate stack.", "check_against_measurements": "This method missed its check: for six elements, differences between mean shifts were 0.32 V off, where 0.25 was allowed and predicting no change gives 0.44. That supports a large change's direction, and not its size. The other quantities are unchecked. No measured shift was compared for P. No measured shift was compared for W.", "limits": "There is no silicon channel, gate metal or fixed charge, and the layer was put at the interface by hand. The potentials have no explicit long-range electrostatics. PET-MAD's energies favour large dipoles more than r²SCAN's do, so it probably exaggerates differences between layers. The slab's free faces can set its gap. The melt's height is fixed by an assumed volume for each oxide, which the added thickness mostly repeats.", "note": "This is one small glass. Its step scatters from glass to glass by 0.6 to 1.2 V, depending on the layer, so only the mean of many is a prediction. A state's shares are as the DFT code divides it among the atoms, and another division would give other shares.", "zero_of_the_shifts": "The blank only adds HfO₂ to HfO₂, which should shift nothing, yet its vacuum step lies 0.26 ± 0.05 V from that of the stack with no layer, for an unknown cause. So the zero of these shifts is unsure by about that much, and those from the blank were mostly more negative than the measured ones.", "threshold_shift_of_all_cells_V": {"mean": -0.335, "standard_error": 0.097, "cells": 124, "mean_from_the_stack_with_no_layer": -0.058}, "r2SCAN": {"vacuum_step_hafnia_less_silica_eV": -0.001, "slab_gap_eV": 2.46, "highest_filled_state_shares": {"O": 0.96, "Si": 0.0, "Hf": 0.04, "P": 0.0, "W": 0.0}, "lowest_empty_state_shares": {"O": 0.38, "Si": 0.01, "Hf": 0.04, "P": 0.0, "W": 0.57}, "threshold_shift_V": -1.584, "largest_force_left_eV_per_angstrom": 0.109, "dopants": {"P": {"effective_coordination_number": 3.98, "oxygen_bond_angstrom": 1.54, "share_of_its_oxygens_on_Si": 0.06, "share_of_its_oxygens_on_Hf": 0.94}, "W": {"effective_coordination_number": 4.38, "oxygen_bond_angstrom": 1.827, "share_of_its_oxygens_on_Si": 0.33, "share_of_its_oxygens_on_Hf": 0.44}}, "Si_O_Si_bridges": 44, "oxygens_on_one_Si": 8, "O_O_bonds": 0}, "structure_from_the_learned_potentials": {"cell_angstrom": [10.5, 10.5, 31.0], "elements": "O O Si O O O O Si O O O Si O O O Si O Si Si O O O O O O O Si O Si Si O O O Si O O Si O Si O Si O O O O Si O O Si O Si O O O O Si O O Si O O Si Si O O Si Si O Si Si O O O Hf O Hf O Hf Hf Hf Hf Hf O O O O O Hf O O O O O O O Hf O Hf O Hf O Hf O O Hf O Hf O Hf O O O Hf O O O O Hf O O O O O Hf O Hf Hf O O O Hf O Hf O O O O Hf O Hf O O O O O O P O O W O O W O O O O O O O W O O O O P O W O O P O P O", "tags": "011101100111100111110100110110010101000001100110000011000111101100001101111222121222221211121211222122211122121111222122121211211211111122222121111111111111111111111111111111", "positions_angstrom": [[8.967, 6.445, 8.502], [9.997, 9.576, 13.947], [0.761, 3.04, 13.745], [4.913, 6.698, 10.129], [9.405, 0.626, 8.388], [7.999, 5.422, 12.607], [9.41, 4.854, 10.637], [9.169, 3.607, 6.633], [5.308, 5.463, 5.674], [4.076, 2.396, 11.435], [8.062, 7.945, 13.309], [7.475, 6.914, 12.2], [1.028, 8.238, 11.413], [7.286, 8.563, 8.265], [1.901, 3.538, 7.914], [0.763, 0.051, 13.854], [10.47, 7.074, 13.553], [2.052, 4.364, 9.259], [9.686, 10.384, 9.774], [2.91, 9.634, 10.152], [4.008, 9.13, 7.754], [3.666, 4.645, 9.332], [6.119, 5.39, 8.106], [0.86, 5.498, 9.175], [1.871, 10.227, 12.708], [4.159, 1.244, 14.637], [3.455, 10.267, 8.75], [8.49, 2.819, 11.865], [1.65, 9.704, 11.159], [6.698, 5.622, 6.555], [3.082, 10.198, 5.592], [8.607, 0.298, 10.883], [2.336, 0.606, 7.926], [9.392, 8.084, 14.21], [7.866, 4.524, 6.208], [0.215, 1.534, 13.589], [9.377, 0.523, 6.761], [7.292, 7.122, 6.199], [1.704, 3.716, 6.312], [3.676, 7.601, 5.459], [1.979, 0.696, 6.331], [0.617, 0.208, 10.43], [1.374, 5.527, 11.746], [3.804, 6.419, 7.638], [4.608, 0.813, 9.272], [3.056, 3.589, 11.746], [6.494, 1.774, 10.663], [8.884, 2.026, 6.308], [8.414, 7.812, 9.176], [9.402, 3.874, 8.218], [4.685, 5.792, 8.83], [0.396, 0.261, 6.183], [1.922, 3.439, 10.572], [2.229, 3.292, 13.112], [2.661, 4.949, 5.749], [9.754, 5.168, 9.123], [0.123, 4.007, 5.95], [10.192, 4.103, 13.195], [7.751, 1.439, 11.616], [4.003, 4.911, 11.964], [7.818, 7.392, 10.67], [7.172, 8.71, 6.631], [9.028, 4.303, 12.085], [4.958, 0.145, 12.042], [8.358, 9.813, 6.262], [4.127, 9.036, 6.138], [3.829, 6.07, 6.056], [2.122, 2.226, 5.755], [4.543, 6.429, 11.699], [4.983, 1.251, 10.796], [5.762, 9.239, 5.965], [9.642, 8.809, 9.425], [3.135, 10.356, 19.464], [9.264, 7.666, 17.75], [2.797, 3.204, 17.109], [3.896, 9.422, 24.007], [0.395, 5.54, 25.486], [2.143, 1.585, 25.11], [3.734, 8.636, 18.628], [7.392, 4.178, 24.017], [9.226, 0.552, 18.528], [2.145, 6.837, 25.115], [9.134, 5.588, 23.535], [7.396, 7.985, 25.541], [9.132, 0.337, 23.523], [0.394, 7.983, 25.537], [5.74, 3.903, 17.036], [0.394, 4.174, 24.012], [7.461, 9.38, 21.848], [0.189, 6.993, 21.183], [9.246, 9.118, 19.412], [5.647, 8.307, 23.726], [7.39, 4.095, 21.948], [2.143, 5.587, 23.531], [0.638, 4.89, 17.134], [2.178, 10.281, 21.334], [7.392, 2.732, 25.539], [7.394, 9.424, 24.007], [9.141, 3.061, 23.723], [8.949, 2.86, 21.465], [9.143, 8.307, 23.723], [0.393, 9.422, 24.008], [7.388, 0.29, 25.481], [0.301, 3.716, 21.886], [5.685, 3.368, 21.094], [9.849, 2.186, 17.412], [9.14, 1.587, 25.109], [5.642, 3.061, 23.725], [2.106, 3.806, 21.091], [5.645, 5.589, 23.533], [6.464, 1.833, 15.196], [4.638, 6.989, 19.145], [2.642, 4.842, 15.589], [7.354, 8.382, 17.756], [3.896, 0.288, 25.48], [2.146, 3.058, 23.72], [0.394, 2.731, 25.532], [9.158, 8.388, 21.298], [5.641, 0.338, 23.521], [3.894, 7.982, 25.537], [9.531, 1.425, 20.182], [2.144, 8.308, 23.723], [7.083, 1.742, 21.429], [5.646, 6.836, 25.119], [4.946, 1.61, 20.28], [3.316, 1.833, 18.934], [5.642, 1.583, 25.11], [6.507, 4.837, 19.636], [3.949, 3.96, 21.937], [0.386, 0.29, 25.48], [5.868, 0.095, 21.373], [4.012, 9.732, 21.888], [4.743, 5.22, 18.342], [8.313, 5.93, 18.224], [0.327, 9.551, 21.828], [2.298, 1.743, 20.928], [7.391, 5.541, 25.497], [9.143, 6.838, 25.119], [3.891, 2.73, 25.539], [3.894, 4.174, 24.014], [2.141, 0.335, 23.527], [1.362, 3.13, 19.157], [3.894, 5.54, 25.489], [4.002, 3.781, 19.488], [7.282, 0.843, 13.04], [8.099, 6.654, 20.579], [1.391, 10.15, 16.834], [1.515, 10.43, 15.316], [7.27, 0.332, 18.063], [0.894, 3.198, 17.395], [5.746, 9.438, 14.504], [2.181, 8.165, 20.13], [5.589, 0.459, 13.801], [9.281, 7.723, 15.78], [0.473, 7.068, 18.697], [4.219, 3.849, 14.936], [10.42, 9.809, 17.218], [3.376, 7.442, 12.188], [8.922, 4.249, 19.925], [4.622, 1.483, 17.395], [5.049, 2.571, 16.005], [2.3, 8.986, 17.172], [3.532, 5.886, 16.946], [1.069, 3.296, 15.313], [1.722, 0.952, 17.574], [1.207, 6.947, 20.058], [2.0, 5.642, 20.142], [1.603, 6.911, 12.663], [5.155, 9.396, 17.314], [5.887, 6.819, 12.473], [7.99, 5.438, 19.656], [2.298, 6.252, 14.274], [6.431, 9.52, 18.149], [5.849, 9.434, 19.594]]}, "structure_after_r2SCAN": {"cell_angstrom": [10.5, 10.5, 31.0], "elements": "O O Si O O O O Si O O O Si O O O Si O Si Si O O O O O O O Si O Si Si O O O Si O O Si O Si O Si O O O O Si O O Si O Si O O O O Si O O Si O O Si Si O O Si Si O Si Si O O O Hf O Hf O Hf Hf Hf Hf Hf O O O O O Hf O O O O O O O Hf O Hf O Hf O Hf O O Hf O Hf O Hf O O O Hf O O O O Hf O O O O O Hf O Hf Hf O O O Hf O Hf O O O O Hf O Hf O O O O O O P O O W O O W O O O O O O O W O O O O P O W O O P O P O", "tags": "011101100111100111110100110110010101000001100110000011000111101100001101111222121222221211121211222122211122121111222122121211211211111122222121111111111111111111111111111111", "positions_angstrom": [[8.967, 6.445, 8.502], [10.036, 9.708, 13.85], [0.827, 3.174, 13.756], [4.921, 6.735, 10.097], [9.405, 0.626, 8.388], [8.014, 5.488, 12.612], [9.398, 4.85, 10.63], [9.169, 3.607, 6.633], [5.308, 5.463, 5.674], [4.129, 2.495, 11.377], [8.089, 8.026, 13.302], [7.49, 6.98, 12.212], [1.015, 8.328, 11.413], [7.286, 8.563, 8.265], [1.901, 3.538, 7.914], [0.812, 0.174, 13.822], [10.498, 7.177, 13.546], [2.051, 4.371, 9.256], [9.7, 10.399, 9.774], [2.916, 9.636, 10.142], [4.008, 9.13, 7.754], [3.667, 4.649, 9.331], [6.119, 5.39, 8.106], [0.86, 5.498, 9.175], [1.911, 10.345, 12.666], [4.218, 1.381, 14.673], [3.455, 10.267, 8.75], [8.456, 2.87, 11.929], [1.664, 9.775, 11.147], [6.698, 5.622, 6.555], [3.082, 10.198, 5.592], [8.661, 0.354, 10.9], [2.336, 0.606, 7.926], [9.436, 8.226, 14.176], [7.866, 4.524, 6.208], [0.281, 1.669, 13.61], [9.377, 0.523, 6.761], [7.292, 7.122, 6.199], [1.704, 3.716, 6.312], [3.676, 7.601, 5.459], [1.979, 0.696, 6.331], [0.645, 0.257, 10.378], [1.389, 5.607, 11.74], [3.804, 6.419, 7.638], [4.608, 0.813, 9.272], [3.097, 3.668, 11.725], [6.521, 1.774, 10.653], [8.884, 2.026, 6.308], [8.414, 7.812, 9.176], [9.402, 3.874, 8.218], [4.685, 5.792, 8.83], [0.396, 0.261, 6.183], [1.926, 3.477, 10.586], [2.295, 3.387, 13.104], [2.661, 4.949, 5.749], [9.754, 5.168, 9.123], [0.123, 4.007, 5.95], [10.226, 4.187, 13.176], [7.77, 1.468, 11.631], [4.023, 5.0, 11.943], [7.819, 7.42, 10.669], [7.172, 8.71, 6.631], [9.03, 4.351, 12.101], [4.923, 0.228, 12.058], [8.358, 9.813, 6.262], [4.127, 9.036, 6.138], [3.829, 6.07, 6.056], [2.122, 2.226, 5.755], [4.556, 6.518, 11.675], [4.996, 1.293, 10.784], [5.762, 9.239, 5.965], [9.636, 8.82, 9.433], [3.239, 10.67, 19.432], [9.395, 7.958, 17.737], [2.955, 3.441, 17.028], [4.089, 9.765, 23.962], [0.588, 5.884, 25.441], [2.336, 1.928, 25.065], [3.901, 8.943, 18.623], [7.585, 4.521, 23.972], [9.37, 0.818, 18.56], [2.338, 7.18, 25.07], [9.327, 5.931, 23.49], [7.589, 8.329, 25.496], [9.325, 0.68, 23.478], [0.587, 8.326, 25.492], [5.938, 4.11, 16.93], [0.587, 4.518, 23.967], [7.652, 9.698, 21.8], [0.384, 7.281, 21.141], [9.417, 9.409, 19.409], [5.84, 8.65, 23.681], [7.575, 4.417, 21.894], [2.336, 5.93, 23.486], [0.753, 5.118, 17.139], [2.362, 10.621, 21.326], [7.584, 3.076, 25.494], [7.586, 9.767, 23.962], [9.334, 3.404, 23.678], [9.141, 3.187, 21.436], [9.336, 8.65, 23.678], [0.586, 9.766, 23.963], [7.581, 0.634, 25.436], [0.488, 4.049, 21.841], [5.864, 3.688, 21.049], [9.986, 2.443, 17.422], [9.333, 1.93, 25.064], [5.835, 3.404, 23.68], [2.297, 4.117, 21.066], [5.838, 5.933, 23.488], [6.548, 1.915, 15.144], [4.814, 7.261, 19.006], [2.842, 4.996, 15.521], [7.509, 8.714, 17.757], [4.088, 0.631, 25.435], [2.338, 3.401, 23.675], [0.587, 3.074, 25.487], [9.353, 8.676, 21.296], [5.834, 0.681, 23.476], [4.087, 8.325, 25.492], [9.734, 1.72, 20.176], [2.337, 8.651, 23.678], [7.274, 2.066, 21.36], [5.838, 7.18, 25.074], [5.104, 1.919, 20.27], [3.48, 2.128, 18.92], [5.835, 1.927, 25.065], [6.699, 5.124, 19.572], [4.144, 4.307, 21.884], [0.579, 0.633, 25.434], [6.061, 0.42, 21.351], [4.193, 10.057, 21.845], [4.96, 5.487, 18.25], [8.456, 6.198, 18.129], [0.514, 9.851, 21.786], [2.509, 2.076, 20.931], [7.584, 5.884, 25.452], [9.336, 7.181, 25.074], [4.084, 3.073, 25.494], [4.087, 4.517, 23.968], [2.334, 0.678, 23.482], [1.571, 3.36, 19.114], [4.087, 5.883, 25.444], [4.199, 4.081, 19.413], [7.288, 0.83, 13.027], [8.305, 6.959, 20.466], [1.525, 10.381, 16.801], [1.587, 10.527, 15.258], [7.399, 0.654, 18.115], [1.033, 3.431, 17.366], [5.689, 9.504, 14.499], [2.37, 8.408, 20.058], [5.585, 0.538, 13.812], [9.367, 7.965, 15.761], [0.606, 7.348, 18.65], [4.394, 4.009, 14.829], [10.564, 10.062, 17.228], [3.384, 7.539, 12.119], [9.113, 4.541, 19.857], [4.791, 1.743, 17.404], [5.199, 2.767, 15.968], [2.464, 9.247, 17.165], [3.771, 6.066, 16.802], [1.158, 3.499, 15.299], [1.882, 1.219, 17.445], [1.372, 7.215, 19.992], [2.147, 5.901, 20.034], [1.623, 7.003, 12.646], [5.318, 9.72, 17.281], [5.897, 6.898, 12.461], [8.178, 5.721, 19.575], [2.363, 6.402, 14.234], [6.567, 9.839, 18.146], [5.946, 9.724, 19.576]]}, "run_times": ["melt and quench of 2 cells with the learned potential PET-MAD, 64 runs (174 atoms): 2,220 to 6,675 s each on 4 vCPUs (AMD EPYC, Intel Xeon).", "r²SCAN relaxation, 128 runs (174 atoms): 137 to 687 s each on 16 vCPUs (AMD EPYC, Intel Xeon).", "HSE06 single point, 4 runs (174 atoms): 412 to 804 s each on 16 vCPUs (AMD EPYC, Intel Xeon)."]}